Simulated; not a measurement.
{"series": "AlN with 3n Zn on cation sites and n anion vacancies, in a cell of 48 formula units, stress-free", "what_changes": "the number n", "about": "These values are gathered from the members' own records, and the series may have further members that aren't given here. A pair of members is compared in the methods that have both. The methods disagree on it if two put it in opposite orders, each by more than any stated margin, and it's otherwise too close to tell if one is within that margin. Signs are counted likewise. A percentage is null where the mean size is within the margin. Agreement between methods doesn't show that they're right.", "quantities": [{"quantity": "the rock salt phase's energy over the wurtzite phase's, in meV per formula unit", "methods_and_checks": ["DFT, from structures that the learned potential PET-MAD proposed. Each semilocal functional has its own relaxations, and any other method is a single point on those of r²SCAN+rVV10. Rock salt's cations are always quasi-random. The nearest checks against measurements follow, for r²SCAN+rVV10. The dopant's share past which rock salt is lower than wurtzite, against where it first appears in films: 33% off on 4 values (mark 25%). This missed our marks. It's 49% against 35 to 40% in AlScN, 37% against 58% in ZnMgO, and 19% against 30% in AlCrN."], "members": [{"member": "n = 0 (Al48N48)", "r²SCAN+rVV10": 300.9, "r²SCAN": 342.2, "PBEsol": 208.7, "LDA": 194.0, "HSE06": 290.4, "RPA@r²SCAN": 313.4}, {"member": "n = 1 (Al45Zn3N47)", "r²SCAN+rVV10": 285.5, "r²SCAN": 327.6, "PBEsol": 201.1, "LDA": 187.6, "HSE06": 282.6}, {"member": "n = 2 (Al42Zn6N46)", "r²SCAN+rVV10": 329.0, "r²SCAN": 371.5, "PBEsol": 250.0, "LDA": 238.1, "HSE06": 333.0}, {"member": "n = 3 (Al39Zn9N45)", "r²SCAN+rVV10": 293.3, "r²SCAN": 336.2, "PBEsol": 225.9, "LDA": 214.3, "HSE06": 302.6}], "agreement": {"margin": 2.0, "all methods": {"on_each_member's_sign": {"agree": 4, "disagree": 0}, "on_each_pair's_order": {"agree": 5, "disagree": 1}}, "r²SCAN against r²SCAN+rVV10": {"on_each_member's_sign": {"agree": 4, "disagree": 0}, "on_each_pair's_order": {"agree": 6, "disagree": 0}, "mean_difference": 42.2, "mean_absolute_difference_as_percent_of_the_mean_size": 14.0, "mean_absolute_difference_in_changes_between_members_as_percent_of_their_mean_size": 3.8}, "PBEsol against r²SCAN+rVV10": {"on_each_member's_sign": {"agree": 4, "disagree": 0}, "on_each_pair's_order": {"agree": 5, "disagree": 1}, "mean_difference": -80.8, "mean_absolute_difference_as_percent_of_the_mean_size": 26.7, "mean_absolute_difference_in_changes_between_members_as_percent_of_their_mean_size": 57.8}, "LDA against r²SCAN+rVV10": {"on_each_member's_sign": {"agree": 4, "disagree": 0}, "on_each_pair's_order": {"agree": 5, "disagree": 1}, "mean_difference": -93.7, "mean_absolute_difference_as_percent_of_the_mean_size": 31.0, "mean_absolute_difference_in_changes_between_members_as_percent_of_their_mean_size": 65.7}, "HSE06 against r²SCAN+rVV10": {"on_each_member's_sign": {"agree": 4, "disagree": 0}, "on_each_pair's_order": {"agree": 5, "disagree": 1}, "mean_difference": -0.025, "mean_absolute_difference_as_percent_of_the_mean_size": 2.2, "mean_absolute_difference_in_changes_between_members_as_percent_of_their_mean_size": 48.0}}}, {"quantity": "the wurtzite phase's gap, in eV", "methods_and_checks": ["DFT, from structures that the learned potential PET-MAD proposed. Each semilocal functional has its own relaxations, and any other method is a single point on those of r²SCAN+rVV10. The gap counts a defect's level. The nearest checks against measurements follow. The HSE06 gap, against AlScN, AlBN, AlYN and ZnMgO films: 12% off on 13 values (mark 10%); the changes are 39% off; 7 of 8 go the right way. This missed our marks."], "members": [{"member": "n = 0 (Al48N48)", "r²SCAN+rVV10": 4.89, "r²SCAN": 4.9, "PBEsol": 4.11, "LDA": 4.42, "HSE06": 5.63, "G₀W₀@r²SCAN": 6.42}, {"member": "n = 1 (Al45Zn3N47)", "r²SCAN+rVV10": 1.72, "r²SCAN": 1.82, "PBEsol": 1.44, "LDA": 1.45, "HSE06": 2.52}, {"member": "n = 2 (Al42Zn6N46)", "r²SCAN+rVV10": 1.31, "r²SCAN": 1.4, "PBEsol": 1.1, "LDA": 1.11, "HSE06": 2.06}, {"member": "n = 3 (Al39Zn9N45)", "r²SCAN+rVV10": 1.27, "r²SCAN": 1.35, "PBEsol": 1.06, "LDA": 1.08, "HSE06": 2.05}], "agreement": {"margin": 0.03, "all methods": {"on_each_member's_sign": {"agree": 4, "disagree": 0}, "on_each_pair's_order": {"agree": 5, "disagree": 0, "too_close_to_tell": 1}}, "r²SCAN against r²SCAN+rVV10": {"on_each_member's_sign": {"agree": 4, "disagree": 0}, "on_each_pair's_order": {"agree": 6, "disagree": 0}, "mean_difference": 0.07, "mean_absolute_difference_as_percent_of_the_mean_size": 3.0, "mean_absolute_difference_in_changes_between_members_as_percent_of_their_mean_size": 2.5}, "PBEsol against r²SCAN+rVV10": {"on_each_member's_sign": {"agree": 4, "disagree": 0}, "on_each_pair's_order": {"agree": 6, "disagree": 0}, "mean_difference": -0.37, "mean_absolute_difference_as_percent_of_the_mean_size": 16.1, "mean_absolute_difference_in_changes_between_members_as_percent_of_their_mean_size": 15.8}, "LDA against r²SCAN+rVV10": {"on_each_member's_sign": {"agree": 4, "disagree": 0}, "on_each_pair's_order": {"agree": 5, "disagree": 0, "too_close_to_tell": 1}, "mean_difference": -0.282, "mean_absolute_difference_as_percent_of_the_mean_size": 12.3, "mean_absolute_difference_in_changes_between_members_as_percent_of_their_mean_size": 8.1}, "HSE06 against r²SCAN+rVV10": {"on_each_member's_sign": {"agree": 4, "disagree": 0}, "on_each_pair's_order": {"agree": 5, "disagree": 0, "too_close_to_tell": 1}, "mean_difference": 0.768, "mean_absolute_difference_as_percent_of_the_mean_size": 33.4, "mean_absolute_difference_in_changes_between_members_as_percent_of_their_mean_size": 1.9}}}, {"quantity": "the barrier to uniform reversal by the layered hexagonal structure, in meV per formula unit", "methods_and_checks": ["DFT, from structures that the learned potential PET-MAD proposed. Each semilocal functional has its own relaxations, and any other method is a single point on those of r²SCAN+rVV10. A barrier is its top over the starting state, so it leaves out the larger climb from any lower structure on the way. Barriers have no measured values. The nearest checks against measurements follow, for r²SCAN+rVV10. The steepest slope of a uniform reversal's energy against its polarisation, in stress-free cells, against alloy films' coercive fields: 4.0 times as large on 9 values (mark 50%). This missed our marks. In clamped AlScN it's 6 times. Films switch by nuclei and moving walls. That slope's relative changes, against those of coercive fields: the changes are 39% off; 12 of 14 go the right way. This met our marks."], "members": [{"member": "n = 0 (Al48N48)", "r²SCAN+rVV10": 226.2, "r²SCAN": 234.8, "PBEsol": 194.5, "LDA": 194.1, "HSE06": 223.6, "RPA@r²SCAN": 243.0}, {"member": "n = 1 (Al45Zn3N47)", "r²SCAN+rVV10": 194.0, "r²SCAN": 203.2, "PBEsol": 166.6, "LDA": 165.9, "HSE06": 193.5}, {"member": "n = 2 (Al42Zn6N46)", "r²SCAN+rVV10": 204.8, "r²SCAN": 214.6, "PBEsol": 179.2, "LDA": 178.6, "HSE06": 207.5}, {"member": "n = 3 (Al39Zn9N45)", "r²SCAN+rVV10": 174.7, "r²SCAN": 185.7, "PBEsol": 153.6, "LDA": 152.3, "HSE06": 181.0}], "agreement": {"margin": 2.0, "all methods": {"on_each_member's_sign": {"agree": 4, "disagree": 0}, "on_each_pair's_order": {"agree": 6, "disagree": 0}}, "r²SCAN against r²SCAN+rVV10": {"on_each_member's_sign": {"agree": 4, "disagree": 0}, "on_each_pair's_order": {"agree": 6, "disagree": 0}, "mean_difference": 9.65, "mean_absolute_difference_as_percent_of_the_mean_size": 4.8, "mean_absolute_difference_in_changes_between_members_as_percent_of_their_mean_size": 4.7}, "PBEsol against r²SCAN+rVV10": {"on_each_member's_sign": {"agree": 4, "disagree": 0}, "on_each_pair's_order": {"agree": 6, "disagree": 0}, "mean_difference": -26.5, "mean_absolute_difference_as_percent_of_the_mean_size": 13.2, "mean_absolute_difference_in_changes_between_members_as_percent_of_their_mean_size": 20.3}, "LDA against r²SCAN+rVV10": {"on_each_member's_sign": {"agree": 4, "disagree": 0}, "on_each_pair's_order": {"agree": 6, "disagree": 0}, "mean_difference": -27.2, "mean_absolute_difference_as_percent_of_the_mean_size": 13.6, "mean_absolute_difference_in_changes_between_members_as_percent_of_their_mean_size": 18.8}, "HSE06 against r²SCAN+rVV10": {"on_each_member's_sign": {"agree": 4, "disagree": 0}, "on_each_pair's_order": {"agree": 6, "disagree": 0}, "mean_difference": 1.48, "mean_absolute_difference_as_percent_of_the_mean_size": 1.5, "mean_absolute_difference_in_changes_between_members_as_percent_of_their_mean_size": 18.1}}}, {"quantity": "the barrier on the lowest free path found, in meV per formula unit", "methods_and_checks": ["DFT, from structures that the learned potential PET-MAD proposed. Each semilocal functional has its own relaxations, and any other method is a single point on those of r²SCAN+rVV10. A barrier is its top over the starting state, so it leaves out the larger climb from any lower structure on the way. On a free path the rows of atoms needn't reverse in step, so its barrier depends on the cell's size. The main method is r²SCAN+rVV10. The other methods have only the saddle that is highest in the main one. Barriers have no measured values. The nearest checks against measurements follow, for r²SCAN+rVV10. The steepest slope of a uniform reversal's energy against its polarisation, in stress-free cells, against alloy films' coercive fields: 4.0 times as large on 9 values (mark 50%). This missed our marks. In clamped AlScN it's 6 times. Films switch by nuclei and moving walls. That slope's relative changes, against those of coercive fields: the changes are 39% off; 12 of 14 go the right way. This met our marks."], "members": [{"member": "n = 0 (Al48N48)", "r²SCAN+rVV10": 95.0, "r²SCAN": 91.4, "PBEsol": 92.5, "LDA": 96.0, "HSE06": 92.0}, {"member": "n = 1 (Al45Zn3N47)", "r²SCAN+rVV10": 83.4, "r²SCAN": 80.0, "PBEsol": 81.4, "LDA": 84.6, "HSE06": 80.2}, {"member": "n = 2 (Al42Zn6N46)", "r²SCAN+rVV10": 78.5, "r²SCAN": 75.1, "PBEsol": 76.4, "LDA": 79.5, "HSE06": 74.8}, {"member": "n = 3 (Al39Zn9N45)", "r²SCAN+rVV10": 76.4, "r²SCAN": 72.3, "PBEsol": 74.8, "LDA": 77.9, "HSE06": 71.1}], "agreement": {"margin": 2.0, "all methods": {"on_each_member's_sign": {"agree": 4, "disagree": 0}, "on_each_pair's_order": {"agree": 5, "disagree": 0, "too_close_to_tell": 1}}, "r²SCAN against r²SCAN+rVV10": {"on_each_member's_sign": {"agree": 4, "disagree": 0}, "on_each_pair's_order": {"agree": 6, "disagree": 0}, "mean_difference": -3.63, "mean_absolute_difference_as_percent_of_the_mean_size": 4.4, "mean_absolute_difference_in_changes_between_members_as_percent_of_their_mean_size": 3.8}, "PBEsol against r²SCAN+rVV10": {"on_each_member's_sign": {"agree": 4, "disagree": 0}, "on_each_pair's_order": {"agree": 5, "disagree": 0, "too_close_to_tell": 1}, "mean_difference": -2.05, "mean_absolute_difference_as_percent_of_the_mean_size": 2.5, "mean_absolute_difference_in_changes_between_members_as_percent_of_their_mean_size": 4.6}, "LDA against r²SCAN+rVV10": {"on_each_member's_sign": {"agree": 4, "disagree": 0}, "on_each_pair's_order": {"agree": 5, "disagree": 0, "too_close_to_tell": 1}, "mean_difference": 1.17, "mean_absolute_difference_as_percent_of_the_mean_size": 1.4, "mean_absolute_difference_in_changes_between_members_as_percent_of_their_mean_size": 2.8}, "HSE06 against r²SCAN+rVV10": {"on_each_member's_sign": {"agree": 4, "disagree": 0}, "on_each_pair's_order": {"agree": 6, "disagree": 0}, "mean_difference": -3.8, "mean_absolute_difference_as_percent_of_the_mean_size": 4.6, "mean_absolute_difference_in_changes_between_members_as_percent_of_their_mean_size": 12.2}}}, {"quantity": "the polarisation that reverses by the layered hexagonal structure, in μC/cm²", "methods_and_checks": ["DFT, from structures that the learned potential PET-MAD proposed. Each semilocal functional has its own relaxations, and any other method is a single point on those of r²SCAN+rVV10. The nearest checks against measurements follow, for r²SCAN+rVV10. The polarisation, against the remanent one of AlScN, AlBN, AlYN, AlGdN, GaScN and ZnMgO films: 7% off on 15 values (mark 10%); the changes are 37% off; 6 of 6 go the right way. This met our marks."], "members": [{"member": "n = 0 (Al48N48)", "r²SCAN+rVV10": 135.0, "r²SCAN": 134.7, "PBEsol": 133.8, "LDA": 136.0}, {"member": "n = 1 (Al45Zn3N47)", "r²SCAN+rVV10": 128.7, "r²SCAN": 128.5, "PBEsol": 127.7, "LDA": 129.8}, {"member": "n = 2 (Al42Zn6N46)", "r²SCAN+rVV10": 123.6, "r²SCAN": 123.4, "PBEsol": 122.7, "LDA": 124.8}, {"member": "n = 3 (Al39Zn9N45)", "r²SCAN+rVV10": 116.7, "r²SCAN": 116.5, "PBEsol": 116.1, "LDA": 118.2}], "agreement": {"margin": 0.3, "all methods": {"on_each_member's_sign": {"agree": 4, "disagree": 0}, "on_each_pair's_order": {"agree": 6, "disagree": 0}}, "r²SCAN against r²SCAN+rVV10": {"on_each_member's_sign": {"agree": 4, "disagree": 0}, "on_each_pair's_order": {"agree": 6, "disagree": 0}, "mean_difference": -0.225, "mean_absolute_difference_as_percent_of_the_mean_size": 0.2, "mean_absolute_difference_in_changes_between_members_as_percent_of_their_mean_size": 0.5}, "PBEsol against r²SCAN+rVV10": {"on_each_member's_sign": {"agree": 4, "disagree": 0}, "on_each_pair's_order": {"agree": 6, "disagree": 0}, "mean_difference": -0.925, "mean_absolute_difference_as_percent_of_the_mean_size": 0.7, "mean_absolute_difference_in_changes_between_members_as_percent_of_their_mean_size": 3.2}, "LDA against r²SCAN+rVV10": {"on_each_member's_sign": {"agree": 4, "disagree": 0}, "on_each_pair's_order": {"agree": 6, "disagree": 0}, "mean_difference": 1.2, "mean_absolute_difference_as_percent_of_the_mean_size": 1.0, "mean_absolute_difference_in_changes_between_members_as_percent_of_their_mean_size": 2.7}}}]}